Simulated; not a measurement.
{"series": "Capture at the levels of S_O–Sc_Hf in monoclinic HfO₂", "what_changes": "the charge", "about": "These values are gathered from the members' own records, and the series may have further members that aren't given here. A pair of members is compared in the methods that have both. The methods disagree on it if two put it in opposite orders, each by more than any stated margin, and it's otherwise too close to tell if one is within that margin. Signs are counted likewise. A percentage is null where the mean size is within the margin. Agreement between methods doesn't show that they're right.", "quantities": [{"quantity": "the level above the valence band, in eV", "methods_and_checks": ["DFT, in supercells of 120 to 224 sites, with the screened hybrid HSE06, r²SCAN with 1/ε∞ of exact exchange (DD-r²SCAN), the middle-range hybrid HISS and plain r²SCAN. Each has its own band edges and its own curves, along the line between the two charges' minima. A small v is a vacancy. HSE06's levels passed their lab check, missing 55 measured ones, mostly in Si, Ge and GaN, by 0.13 eV on average (10% of the gap), while HISS's and r²SCAN's failed it. HSE06's differences within a host missed by 0.14 eV, nearly their own mean size, its only three in oxides were about 0.4 eV too shallow, and no gate oxide or silicon nitride was checked."], "members": [{"member": "(+3/+2)", "note": "It lies on site 2 of O's 2 kinds (3 Hf at a mean 2.08 Å in the crystal). +2 is never the stable charge. Its own record has further notes. In S_O–Sc_Hf(+3), S has left its site. In S_O–Sc_Hf(+2), S has left its site.", "HSE06": 2.14, "DD-r²SCAN": 2.48, "HISS": 2.73, "r²SCAN": 1.17}, {"member": "(+1/0)", "note": "It lies on site 2 of O's 2 kinds (3 Hf at a mean 2.08 Å in the crystal). 0 is never the stable charge. Its own record has further notes. In S_O–Sc_Hf(+1), S has left its site.", "HSE06": 2.92, "DD-r²SCAN": 3.26, "HISS": 3.54, "r²SCAN": 1.96}, {"member": "(0/-1)", "note": "It lies on site 2 of O's 2 kinds (3 Hf at a mean 2.08 Å in the crystal). 0 is never the stable charge.", "HSE06": 1.84, "DD-r²SCAN": 2.24, "HISS": 2.32, "r²SCAN": 1.16}], "agreement": {"margin": 0.03, "all methods": {"on_each_member's_sign": {"disagree": 0}, "on_each_pair's_order": {"disagree": 0}}, "DD-r²SCAN against HSE06": {"on_each_member's_sign": {"disagree": 0}, "on_each_pair's_order": {"disagree": 0}, "mean_difference": 0.36, "mean_absolute_difference_as_percent_of_the_mean_size": 15.7, "mean_absolute_difference_in_changes_between_members_as_percent_of_their_mean_size": 5.6}, "HISS against HSE06": {"on_each_member's_sign": {"disagree": 0}, "on_each_pair's_order": {"disagree": 0}, "mean_difference": 0.563, "mean_absolute_difference_as_percent_of_the_mean_size": 24.5, "mean_absolute_difference_in_changes_between_members_as_percent_of_their_mean_size": 13.0}, "r²SCAN against HSE06": {"on_each_member's_sign": {"disagree": 0}, "on_each_pair's_order": {"disagree": 0}, "mean_difference": -0.87, "mean_absolute_difference_as_percent_of_the_mean_size": 37.8, "mean_absolute_difference_in_changes_between_members_as_percent_of_their_mean_size": 26.9}}}, {"quantity": "the mean of the two charges' relaxation energies, in eV", "methods_and_checks": ["DFT, in supercells of 120 to 224 sites, with the screened hybrid HSE06, r²SCAN with 1/ε∞ of exact exchange (DD-r²SCAN), the middle-range hybrid HISS and plain r²SCAN. Each has its own band edges and its own curves, along the line between the two charges' minima. A small v is a vacancy. These missed their lab check: 20 in HSE06, mostly in GaN, were too large by 0.17 eV on average (53% of their mean), as an offset and not a factor, though changes within a host were good to 28%."], "members": [{"member": "(+3/+2)", "note": "It lies on site 2 of O's 2 kinds (3 Hf at a mean 2.08 Å in the crystal). +2 is never the stable charge. Its own record has further notes. In S_O–Sc_Hf(+3), S has left its site. In S_O–Sc_Hf(+2), S has left its site. r²SCAN's rests on an extended curve.", "HSE06": 2.36, "DD-r²SCAN": 2.48, "HISS": 2.69, "r²SCAN": 2.12}, {"member": "(+1/0)", "note": "It lies on site 2 of O's 2 kinds (3 Hf at a mean 2.08 Å in the crystal). 0 is never the stable charge. Its own record has further notes. In S_O–Sc_Hf(+1), S has left its site.", "HSE06": 2.32, "DD-r²SCAN": 2.42, "HISS": 2.57, "r²SCAN": 2.12}, {"member": "(0/-1)", "note": "It lies on site 2 of O's 2 kinds (3 Hf at a mean 2.08 Å in the crystal). 0 is never the stable charge.", "HSE06": 1.26, "DD-r²SCAN": 1.29, "HISS": 1.35, "r²SCAN": 1.06}], "agreement": {"margin": 0.03, "all methods": {"on_each_member's_sign": {"disagree": 0}, "on_each_pair's_order": {"disagree": 0}}, "DD-r²SCAN against HSE06": {"on_each_member's_sign": {"disagree": 0}, "on_each_pair's_order": {"disagree": 0}, "mean_difference": 0.0833, "mean_absolute_difference_as_percent_of_the_mean_size": 4.2, "mean_absolute_difference_in_changes_between_members_as_percent_of_their_mean_size": 8.2}, "HISS against HSE06": {"on_each_member's_sign": {"disagree": 0}, "on_each_pair's_order": {"disagree": 0}, "mean_difference": 0.223, "mean_absolute_difference_as_percent_of_the_mean_size": 11.3, "mean_absolute_difference_in_changes_between_members_as_percent_of_their_mean_size": 21.8}, "r²SCAN against HSE06": {"on_each_member's_sign": {"disagree": 0}, "on_each_pair's_order": {"disagree": 0}, "mean_difference": -0.213, "mean_absolute_difference_as_percent_of_the_mean_size": 10.8, "mean_absolute_difference_in_changes_between_members_as_percent_of_their_mean_size": 3.6}}}, {"quantity": "the classical barrier to capturing an electron, in eV, where the level is in the gap and the curves give one under 2.5", "methods_and_checks": ["DFT, in supercells of 120 to 224 sites, with the screened hybrid HSE06, r²SCAN with 1/ε∞ of exact exchange (DD-r²SCAN), the middle-range hybrid HISS and plain r²SCAN. Each has its own band edges and its own curves, along the line between the two charges' minima. A small v is a vacancy. These missed their lab check: half of 16 in HSE06 were 0.12 to 2.3 eV where the measured activation energy is under 0.09, so a high one doesn't show that the real capture is slow."], "members": [{"member": "(+3/+2)", "note": "It lies on site 2 of O's 2 kinds (3 Hf at a mean 2.08 Å in the crystal). +2 is never the stable charge. Its own record has further notes. In S_O–Sc_Hf(+3), S has left its site. In S_O–Sc_Hf(+2), S has left its site. In DD-r²SCAN and HISS the carrier moves to other atoms on the way to the conduction band, and the curves follow it."}, {"member": "(+1/0)", "note": "It lies on site 2 of O's 2 kinds (3 Hf at a mean 2.08 Å in the crystal). 0 is never the stable charge. Its own record has further notes. In S_O–Sc_Hf(+1), S has left its site. HSE06's and r²SCAN's rest on an extended curve.", "HSE06": 0.06, "r²SCAN": 0.06}, {"member": "(0/-1)", "note": "It lies on site 2 of O's 2 kinds (3 Hf at a mean 2.08 Å in the crystal). 0 is never the stable charge. HSE06's rests on an extended curve."}]}, {"quantity": "the classical barrier to capturing a hole, in eV, where the level is in the gap and the curves give one under 2.5", "methods_and_checks": ["DFT, in supercells of 120 to 224 sites, with the screened hybrid HSE06, r²SCAN with 1/ε∞ of exact exchange (DD-r²SCAN), the middle-range hybrid HISS and plain r²SCAN. Each has its own band edges and its own curves, along the line between the two charges' minima. A small v is a vacancy. These missed their lab check: half of 16 in HSE06 were 0.12 to 2.3 eV where the measured activation energy is under 0.09, so a high one doesn't show that the real capture is slow."], "members": [{"member": "(+3/+2)", "note": "It lies on site 2 of O's 2 kinds (3 Hf at a mean 2.08 Å in the crystal). +2 is never the stable charge. Its own record has further notes. In S_O–Sc_Hf(+3), S has left its site. In S_O–Sc_Hf(+2), S has left its site.", "HSE06": 0.04, "DD-r²SCAN": 0.0, "HISS": 0.01}, {"member": "(+1/0)", "note": "It lies on site 2 of O's 2 kinds (3 Hf at a mean 2.08 Å in the crystal). 0 is never the stable charge. Its own record has further notes. In S_O–Sc_Hf(+1), S has left its site.", "HSE06": 0.04, "HISS": 0.08, "r²SCAN": 0.0}, {"member": "(0/-1)", "note": "It lies on site 2 of O's 2 kinds (3 Hf at a mean 2.08 Å in the crystal). 0 is never the stable charge. r²SCAN's rests on an extended curve.", "r²SCAN": 0.04}]}]}